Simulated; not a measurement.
{"formula": "Y2Ir4CuGe3", "space_group": "P-4m2", "property": "Bader charges", "method": {"name": "r²SCAN, with Bader's analysis of the density", "program": "our DFT code", "known_error": "In our tests on over 100 crystals, our DFT code's and VASP's mean charges of an element differed by 0.01 e in the median, and by about 0.3 e at most, in perchlorates, where our DFT code's match a calculation with all the electrons."}, "notes": ["Sites are numbered by element in the order of the structure's list, and are given only where an element's atoms differ by 0.05 e or more.", "A Bader charge is not an oxidation state: in a salt it's usually smaller, and in an alloy it also counts how the atoms share the space.", "Our own script averages the atoms' charges, and gives any maximum of the density on a bond between two like atoms of a non-metal or metalloid to those atoms.", "Electrons between the atoms, as in an electride, count as an atom's unless the density has a maximum there.", "The values leave out spin–orbit coupling."], "values": {"mean_charges_e": {"Y": 1.85, "Ir": -1.16, "Cu": 0.09, "Ge": 0.29}, "charges_of_unlike_sites_e": {"Ir1": -0.93, "Ir2": -0.92, "Ir3": -1.4}, "mean_basin_volumes_Å3": {"Y": 14.9, "Ir": 22.3, "Cu": 12.6, "Ge": 14.4}}, "structure": {"cell": {"a": 4.127, "c": 10.24}, "sites": [["Y", "2g", 0, 0.5, 0.2531], ["Ir", "1a", 0, 0, 0], ["Ir", "1b", 0.5, 0.5, 0], ["Ir", "2g", 0, 0.5, 0.6343], ["Cu", "1c", 0.5, 0.5, 0.5], ["Ge", "1d", 0, 0, 0.5], ["Ge", "2g", 0, 0.5, 0.8682]], "relaxed_in": "r²SCAN", "starting_structure": "a calculated one from the Alexandria database"}, "ground_state": {"method": "r²SCAN", "program": "our DFT code", "energy_above_hull_meV_per_atom": 49, "magnetic_order": "none"}, "run_times": {"this_property": ["Our DFT code, r²SCAN single point with Bader charges (10 atoms, 486 k-points): 46 s on 4 vCPUs (AMD EPYC)."]}}